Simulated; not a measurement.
{"formula": "Y2Mg3Pd2", "space_group": "C2/m", "property": "relaxed structure and formation energy", "method": {"name": "r²SCAN", "program": "dft", "known_error": "On alloys and other crystals with few anions or none in our tests, it missed measured formation enthalpies by 0.05 eV per atom and volumes by 1.5% on average. Its competing phases and elements may have used any of our builds. Put on one zero, their energies agreed within 0.13 meV per atom in nine of ten, but about one magnetic run in fifty ended in another state."}, "notes": ["A learned potential took the relaxation's first steps, and DFT finished it. No distortion of lower symmetry was looked for, except any that an order of spins or orbitals brings, so the crystal may be unstable against one.", "The hull is built from a list of measured and predicted phases of these elements, in the same method. Most of those were relaxed by a learned potential and then loosely by DFT, which in a few left the potential's cell as it was.", "In our tests the cohesive energies of 22 transition metals missed by 0.4 eV per atom on average, and a compound carries its elements' errors in proportion.", "The states at the Fermi level are averaged over about 0.1 eV.", "A label such as Mg1 counts that element's sites, in the structure's order.", "The formation energy is relative to hcp Y (ferromagnetic in r²SCAN, unlike the real metal; the moments lower that metal by about 40 meV per Y atom), hcp Mg and fcc Pd (ferromagnetic in r²SCAN, unlike the real metal; the moments lower that metal by about 10 meV per Pd atom)."], "structure": {"cell": {"a": 10.297, "b": 4.028, "c": 7.569, "beta": 96.12}, "sites": [["Y", "4i", 0.376, 0, 0.6417], ["Mg", "2a", 0, 0, 0], ["Mg", "4i", 0.3139, 0, 0.1365], ["Pd", "4i", 0.0918, 0, 0.6503]], "relaxed_in": "r²SCAN", "before_relaxation": {"source": "a calculated one from the Alexandria database", "space_group": "C2/m", "cell": {"a": 10.415, "b": 4.013, "c": 7.603, "beta": 96.16}, "sites": [["Y", "4i", 0.3759, 0, 0.6416], ["Mg", "2a", 0, 0, 0], ["Mg", "4i", 0.3126, 0, 0.1363], ["Pd", "4i", 0.0918, 0, 0.6502]]}}, "values": {"formation_energy_eV_per_atom": -0.554, "energy_above_hull_meV_per_atom": 45, "cohesive_energy_eV_per_atom": 3.64, "band_gap_eV": 0.0, "states_at_fermi_level_per_eV_per_atom": 0.48, "unenhanced_sommerfeld_coefficient_mJ_per_K2_per_mol_of_atoms": 1.13, "density_g_per_cm3": 4.93, "volume_Å3_per_atom": 22.3, "magnetic_order": "none", "dimensions_of_bonding": 3, "is_polar": false, "nearest_neighbours_Å": {"Mg–Pd": 2.7, "Y–Pd": 2.93}, "neighbours": {"Y": "5 Pd (1 at 2.93, 2 at 2.99 and 2 at 3.03 Å), 5 Mg (2 at 3.38, 1 at 3.45 and 2 at 3.51 Å) and 1 Y at 3.51 Å", "Mg1": "2 Pd at 2.90 Å, 6 Mg (4 at 3.04 and 2 at 3.29 Å) and 4 Y at 3.51 Å", "Mg2": "2 Pd at 2.70 Å (97° apart), 5 Mg (2 at 3.04, 2 at 3.08 and 1 at 3.29 Å) and 3 Y (2 at 3.38 and 1 at 3.45 Å)", "Pd": "3 Mg (2 at 2.70 and 1 at 2.90 Å), 1 Pd at 2.80 Å and 5 Y (1 at 2.93, 2 at 2.99 and 2 at 3.03 Å)"}, "lowest_mixture_of_other_formulas": [{"formula": "YMg2Pd", "space_group": "Cmcm", "share_of_atoms": 0.571, "formation_energy_eV_per_atom": -0.532, "structure_is_by_analogy": true}, {"formula": "YMgPd", "space_group": "P-62m", "share_of_atoms": 0.429, "formation_energy_eV_per_atom": -0.688, "structure_is_from": "the Materials Project"}], "energy_above_that_mixture_meV_per_atom": 45}, "notes_on_the_results": {"notes": ["Another structure of this formula, one from Alexandria in space group C2/m too but with its atoms arranged differently, lies 39 meV per atom below the crystal. That structure has a formation energy of −0.593 eV per atom and 21.8 Å³ per atom, and is listed with 7 atoms in its primitive cell. On its own mesh of k-points, that structure's gap is zero in r²SCAN.", "No lower state came from starting with parallel or opposed spins."]}, "run_times": {"relaxation_and_ground_state": ["The learned potential PET-MAD, first guess at the structure, which DFT may not use (7 atoms): 15 s on 4 vCPUs (AMD EPYC).", "r²SCAN single point, 10 runs (7 atoms): from 8 s (240 k-points, light settings) to 34 s (225 k-points, spin-polarised, light settings) on 4 vCPUs (Intel Xeon), summing to 2.7 min.", "r²SCAN single point, 5 runs: from 9 s to 29 s (both of those: 14 atoms, 120 k-points, spin-polarised, light settings) on 16 vCPUs, summing to 81 s.", "r²SCAN relaxation, 2 runs (7 atoms): 10 s (240 k-points, 6 steps) and 19 s (600 k-points, 5 steps) on 16 vCPUs (Intel Xeon).", "r²SCAN single point with band energies (7 atoms, 300 k-points, bands at 424 k-points): 16 s on 16 vCPUs (Intel Xeon).", "Together these used 45 vCPU-minutes."]}}